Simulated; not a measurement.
{"formula": "NaTiSbO5", "space_group": "C2/c", "property": "orbital make-up of the electronic states", "method": {"name": "r²SCAN, with Löwdin's projections of the states", "program": "our DFT code", "known_error": "In our tests on 61 crystals, our DFT code and VASP agreed within 0.05 eV on a centre and 1 point on a share nine times in ten, but another choice of orbitals often changes a share by 10 to 60% of itself, and typically moves a centre by 0.1 eV, or by 0.3 for an early metal's d and 0.7 for a metal's p."}, "notes": ["Our DFT code projects the states on free atoms' orbitals, made orthogonal by Löwdin's method, and our own script averages over energy, so counts and shares are approximate.", "A shell's centre is the mean energy of the middle 80% of its filled states, over all its element's atoms, and its marks are the means around their 10% and 90% points. Its count includes its share of the bonds, so a formally empty shell has one too.", "What a shell has below the lowest energy that is counted, as in the 2s bands of N, O and F, is left out, so its count can be short.", "Energies are from the valence-band top, and states are counted down to −12 eV, or −17 for Sb 5s. A shell may have gaps between its marks, so its centre is a mean and needn't be a level. Weight in a distant band can pull a mark far out, and the centre too.", "The shares of the highest filled and the lowest empty state are means over any states that are degenerate with them. Those within 0.3 eV can differ, since a flatter band nearby can outweigh that state.", "The rest of the states lies in shells that aren't named, such as most elements' outer s, or in no orbital, as between the atoms. Most metals' empty p shells aren't projected on, so their neighbours' counts and shares take in part of that weight.", "These states are calculated without spin–orbit coupling, which would split Sb 5p.", "The remaining notes are on the crystal's structure and ground state.", "In a wide-gap oxide of Ti, V, Nb, Ta, Mo or W, the gap in r²SCAN is typically 0 to 15% below the measured edge of absorption, by our tests."], "values": {"filled_shells": {"Ti 3d": {"electrons_per_atom": 2.0, "centre_eV": -2.68, "lower_mark_eV": -4.7, "upper_mark_eV": -1.3}, "Sb 5s": {"electrons_per_atom": 0.6, "centre_eV": -7.74, "lower_mark_eV": -8.4, "upper_mark_eV": -6.1}, "Sb 5p": {"electrons_per_atom": 1.0, "centre_eV": -4.42, "lower_mark_eV": -5.6, "upper_mark_eV": -2.8}, "O 2p": {"electrons_per_atom": 5.0, "centre_eV": -2.03, "lower_mark_eV": -4.8, "upper_mark_eV": -0.5}}, "shares_within_0.3_eV_of_the_valence_band_top_percent": {"O 2p": 97, "Ti 3d": 2, "the rest": 1}, "shares_within_0.3_eV_of_the_conduction_band_bottom_percent": {"Ti 3d": 54, "Sb 5s": 22, "O 2p": 13, "the rest": 9}, "shares_of_the_highest_filled_state_percent": {"O 2p": 97, "Ti 3d": 2, "the rest": 1}, "shares_of_the_lowest_empty_state_percent": {"Ti 3d": 56, "Sb 5s": 24, "O 2p": 12, "the rest": 8}}, "structure": {"cell": {"a": 6.829, "b": 9.169, "c": 7.288, "beta": 113.37}, "sites": [["Na", "4e", 0, 0.3285, 0.25], ["Ti", "4e", 0, 0.6827, 0.25], ["Sb", "4a", 0, 0, 0], ["O", "4e", 0, 0.0772, 0.25], ["O", "8f", 0.1041, 0.1965, 0.6131], ["O", "8f", 0.1996, 0.4378, 0.9206]], "relaxed_in": "r²SCAN", "starting_structure": "a calculated one from the Alexandria database"}, "ground_state": {"method": "r²SCAN", "program": "our DFT code", "energy_above_hull_meV_per_atom": 25, "magnetic_order": "none"}, "run_times": {"this_property": ["Our DFT code, r²SCAN single point with density of states (16 atoms, 100 k-points, 1,089-point k-mesh for the density of states): 39 s on 16 vCPUs (Intel Xeon)."]}}